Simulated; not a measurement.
{"formula": "CrCo2InC", "space_group": "P4/mmm", "property": "Bader charges", "method": {"name": "r²SCAN, with Bader's analysis of the density", "program": "our DFT code", "known_error": "In our tests on over 100 crystals, our DFT code's and VASP's mean charges of an element differed by 0.01 e in the median, and by about 0.3 e at most, in perchlorates, where our DFT code's match a calculation with all the electrons."}, "notes": ["A Bader charge is not an oxidation state: in a salt it's usually smaller, and in an alloy it also counts how the atoms share the space.", "Our own script averages the atoms' charges, and gives any maximum of the density on a bond between two like atoms of a non-metal or metalloid to those atoms.", "Electrons between the atoms, as in an electride, count as an atom's unless the density has a maximum there.", "The remaining notes are on the crystal's structure and ground state.", "r²SCAN puts the magnetic metals Cr, Fe and Co too low in energy beside many of their compounds, so one that has been made can seem unstable, most of all where that element is among its competing phases.", "r²SCAN can give a metal moments that are too large, or that the real one lacks, and can choose the wrong order."], "values": {"mean_charges_e": {"Cr": 0.89, "Co": 0.16, "In": 0.21, "C": -1.41}, "mean_basin_volumes_Å3": {"Cr": 10.2, "Co": 11.5, "In": 16.7, "C": 9.2}}, "structure": {"cell": {"a": 3.89, "c": 3.899}, "sites": [["Cr", "1a", 0, 0, 0], ["Co", "2e", 0, 0.5, 0.5], ["In", "1c", 0.5, 0.5, 0], ["C", "1b", 0, 0, 0.5]], "relaxed_in": "r²SCAN", "starting_structure": "a calculated one from the Alexandria database"}, "ground_state": {"method": "r²SCAN", "program": "our DFT code", "energy_above_hull_meV_per_atom": 102, "magnetic_order": "ferromagnetic"}, "run_times": {"this_property": ["Our DFT code, r²SCAN single point with Bader charges (5 atoms, 1,458 k-points, spin-polarised): 87 s on 4 vCPUs (Intel Xeon)."]}}